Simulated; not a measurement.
{"formula": "GeSi", "crystal": "ordered SiGe", "space_group": "F-43m", "property": "how much a point defect lowers the lattice thermal conductivity", "of": {"defect": "Au between the atoms", "charge": 1, "unpaired_electrons": 0, "masses_amu": {"Au": 197.0}, "1e20_per_cm3_as_percent_of_the_atoms": 0.21}, "series": ["Defects between the atoms in ordered SiGe, at a charge of +1, as scatterers of heat", "Au between the atoms in ordered SiGe, at each charge, as a scatterer of heat", "Au between the atoms in different crystals, at a charge of +1, as a scatterer of heat"], "method": {"programs": "VASP 6.6.1 for the forces, phono3py 4.13 for three-phonon scattering and the Boltzmann equation, FourPhonon 1.3 for four-phonon scattering, and our own scripts for the sum over the three lowest branches, isotope scattering (by Tamura's formula), relaxations, force constants and T-matrix", "steps": ["The defect's spin and starting structure were taken from a separate search of ours in VASP, among several structures. By that search's energies in r²SCAN, set against HSE06's band edges, this is its stable charge for Fermi levels from 0 to 0.72 eV above the valence-band top, in a gap of 1.09 eV.", "It was relaxed in r²SCAN in supercells of 64 and 216 sites, and from r²SCAN's structure in HSE06 and in PBEsol in 64, each at that method's own lattice constants, in a uniform background charge. Since one k-point can distort a defect in the small supercell, r²SCAN relaxed it there with 4 symmetric ones, and the force that one alone then leaves was taken out of the other two methods' relaxations. Its distances and stretching constants are given for the large supercell in r²SCAN, and for the small one in the other two.", "In each of those, force constants were calculated for the guest and its first neighbours, and for any far-moved or spin-bearing atoms and their neighbours, by moves of ±0.02 Å, with symmetry used for equivalent atoms. In r²SCAN's small supercell that was done for the nearest 15 atoms, out to about the second neighbours, and every method takes the outer ones' part from there. HSE06 and PBEsol take the change from the small supercell to the large one from r²SCAN. Further out, to about 11 Å, the change in the force constants comes from the defect's strain and the pure crystal's third-order constants.", "Each phonon's rate of scattering is the T-matrix's, which holds to all orders for one defect in an endless crystal (after Mingo and others, 2010). It's averaged over the defect's orientations, multiplied by the concentration, and added to the phonon's other rates. A rate that is given for a frequency is a weighted mean over the phonons within about 12% of it, each scaled to it as the fourth power (or within about 20% and as the square, for the pure crystal's). So near a sharp resonance it can be far from the rate at that very frequency. Mass and bonds interfere, so their separate parts don't add up to the whole. A resonance here is a frequency at which one scattering channel's phase shift rises through an odd multiple of π/2, where that channel scatters as strongly as it can. It may be sharp or very broad, and is counted only if the shift goes on by at least 0.1π before it falls back. The shifts are found with the crystal's spectrum smoothed over about 0.2% of its highest frequency, so a resonance that needs a sharper feature of that spectrum, such as a flat band's edge, isn't counted. In 200 tests on coarser grids of frequencies and wavevectors, 96% gave the same result within 3%. In the others the lowest resonance moved by up to 60%, or was found on only one grid.", "The pure crystal was relaxed in each method, at 0 K and with no thermal expansion. HSE06's was relaxed in r²SCAN with the hybrid's change in the forces and stress added, as found in a supercell of 64 atoms.", "Its harmonic force constants come from moving each atom by ±0.02 Å, in r²SCAN in a supercell of 216 atoms. HSE06's and PBEsol's are those, plus the method's own difference from r²SCAN in 64 atoms. Each supercell has one k-point, away from Γ, and a cutoff of 420 eV. The host's Ge has its d shell in the PAW core. The dipoles' long-range part has VASP's Born charges in PBEsol, and the electronic permittivity in r²SCAN from our DFT code.", "Its third- and fourth-order constants were fitted to the forces in small, randomly shaken supercells, in r²SCAN and in PBEsol. HSE06 has no fit of its own. It takes r²SCAN's, with the third order multiplied by 1.01, the ratio of the two methods' cubic forces in one shaken supercell.", "The conductivity is the lattice's alone, with three-phonon, four-phonon and natural isotope scattering, and is a mean over directions unless one is named. Relaxation times were summed over a mesh of 29,791 wavevectors, except in the three lowest branches, which our own script summed over 6,000 distinct ones that crowd towards Γ. There the three- and four-phonon rates are interpolated, with the three-phonon ones near Γ calculated on meshes two and four times as fine. For longer waves than were calculated, both are taken to fall as the square of the frequency. What the full solution of the Boltzmann equation adds to the relaxation times' result was taken from a mesh of 9,261 wavevectors, and the tunnelling between branches was added."], "known_error": "This method missed our pass mark against measurements at 300 K. For 11 impurities that give few free carriers, r²SCAN's added thermal resistivity is typically off by a factor of 1.6, either way, where the mark was 1.5. The worst three are off by 2.5 to 3, and the conductivity itself typically by 22%. Of 21 pairs of their samples that differ clearly, 15 are in the right order. A twelfth impurity gave no result. No interstitial is in that check. It's much worse for dopants that give free carriers. For five in Si, 3C-SiC and GaN, the measured added resistivity is typically four times r²SCAN's, and can be far more, probably because the carriers' own scattering is left out. So these values aren't those of a crystal with that many free carriers. The change in the force constants is cut off beyond the nearest atoms, in every method alike. Against r²SCAN's own forces for a frozen sound wave, on ten dopants, that put the bonds' part of the scattering off by about 10% in the middle of the acoustic band, and by a typical factor of 1.5 (2.7 at worst) at the lowest frequencies tested, either way. Against published calculations of 12 defects, r²SCAN's added resistivity is within 40% for nine. For three shallow dopants it's about two to four times smaller than theirs, which we haven't explained."}, "results": {"r²SCAN": {"mean_conductivity_at_300_K_without_free_carriers_W_per_m_K": {"pure": 128, "1e17 per cm³": 125, "1e18 per cm³": 111, "1e19 per cm³": 72.6, "1e20 per cm³": 29.7, "1e21 per cm³": 10.8}, "defects_per_cm3_that_lower_it_by": {"a tenth": 6.5e+17, "half": 1.5e+19}, "with_1e20_defects_per_cm3": {"fall_at_300_K_percent": 77, "added_thermal_resistivity_at_300_K_m_K_per_kW": 26, "conductivity_at_300_K_with_part_of_the_scattering_W_per_m_K": {"the change of the bonds alone, as if the guest had no mass": 54.2}, "other_conductivities_W_per_m_K": {"at 200 K": {"pure": 194, "with_defects": 40.5}, "at 400 K": {"pure": 95.0, "with_defects": 24.8}, "at 600 K": {"pure": 61.1, "with_defects": 19.5}, "with boundaries that limit free paths to 20 nm, at 300 K": {"pure": 10.5, "with_defects": 6.84}, "with boundaries that limit free paths to 100 nm, at 300 K": {"pure": 29.5, "with_defects": 12.0}, "with boundaries that limit free paths to 1000 nm, at 300 K": {"pure": 73.1, "with_defects": 16.8}}, "below_which_half_of_the_heat_is_carried_by_relaxation_times_at_300_K": {"frequency_THz": {"pure": 2.1}, "free_path_nm": {"pure": 780}}, "mean_scattering_rates_of_phonons_at_300_K_per_ns": {"0.5 THz": {"by_the_defects": 0.11, "by_their_bonds_alone": 0.012, "in_the_pure_crystal": 0.74}, "1 THz": {"by_the_defects": 150, "by_their_bonds_alone": 0.22, "in_the_pure_crystal": 1.9}, "1.5 THz": {"by_the_defects": 62, "by_their_bonds_alone": 1.6, "in_the_pure_crystal": 2.6}, "2 THz": {"by_the_defects": 120, "by_their_bonds_alone": 17, "in_the_pure_crystal": 4.0}, "3 THz": {"by_the_defects": 89, "by_their_bonds_alone": 87, "in_the_pure_crystal": 22}, "4 THz": {"by_the_defects": 100, "by_their_bonds_alone": 94, "in_the_pure_crystal": 33}}}, "lowest_resonance": {"frequency_THz": 1.0}, "the_guest's_neighbours": [{"to": "3 Si", "distance_Å": 2.45, "stretching_constant_eV_per_Å2": 5.4}, {"to": "3 Ge", "distance_Å": 2.54, "stretching_constant_eV_per_Å2": 5.4}], "principal_stiffnesses_against_moving_that_atom_alone_eV_per_Å2": {"Au": [1.6, 10.4, 10.4]}}, "HSE06": {"mean_conductivity_at_300_K_without_free_carriers_W_per_m_K": {"pure": 133, "1e17 per cm³": 131, "1e18 per cm³": 117, "1e19 per cm³": 78.5, "1e20 per cm³": 32.2, "1e21 per cm³": 11.3}, "defects_per_cm3_that_lower_it_by": {"a tenth": 7.5e+17, "half": 1.7e+19}, "with_1e20_defects_per_cm3": {"fall_at_300_K_percent": 76, "added_thermal_resistivity_at_300_K_m_K_per_kW": 24, "conductivity_at_300_K_with_part_of_the_scattering_W_per_m_K": {"the change of the bonds alone, as if the guest had no mass": 58.5}, "other_conductivities_W_per_m_K": {"at 200 K": {"pure": 203, "with_defects": 43.6}, "at 400 K": {"pure": 99.5, "with_defects": 27.0}, "at 600 K": {"pure": 64.4, "with_defects": 21.2}, "with boundaries that limit free paths to 20 nm, at 300 K": {"pure": 10.7, "with_defects": 7.0}, "with boundaries that limit free paths to 100 nm, at 300 K": {"pure": 30.5, "with_defects": 12.4}, "with boundaries that limit free paths to 1000 nm, at 300 K": {"pure": 75.5, "with_defects": 17.9}}, "below_which_half_of_the_heat_is_carried_by_relaxation_times_at_300_K": {"frequency_THz": {"pure": 2.2}, "free_path_nm": {"pure": 810}}, "mean_scattering_rates_of_phonons_at_300_K_per_ns": {"0.5 THz": {"by_the_defects": 0.12, "by_their_bonds_alone": 0.011, "in_the_pure_crystal": 0.68}, "1 THz": {"by_the_defects": 3.1, "by_their_bonds_alone": 0.19, "in_the_pure_crystal": 1.9}, "1.5 THz": {"by_the_defects": 43, "by_their_bonds_alone": 1.3, "in_the_pure_crystal": 2.6}, "2 THz": {"by_the_defects": 170, "by_their_bonds_alone": 12, "in_the_pure_crystal": 3.8}, "3 THz": {"by_the_defects": 91, "by_their_bonds_alone": 96, "in_the_pure_crystal": 22}, "4 THz": {"by_the_defects": 100, "by_their_bonds_alone": 97, "in_the_pure_crystal": 30}}}, "lowest_resonance": {"frequency_THz": 0.82}, "the_guest's_neighbours": [{"to": "3 Si", "distance_Å": 2.45, "stretching_constant_eV_per_Å2": 5.5}, {"to": "3 Ge", "distance_Å": 2.54, "stretching_constant_eV_per_Å2": 5.6}], "principal_stiffnesses_against_moving_that_atom_alone_eV_per_Å2": {"Au": [1.3, 10.6, 10.6]}}, "PBEsol": {"mean_conductivity_at_300_K_without_free_carriers_W_per_m_K": {"pure": 107, "1e17 per cm³": 105, "1e18 per cm³": 94.6, "1e19 per cm³": 65.4, "1e20 per cm³": 28.6, "1e21 per cm³": 9.96}, "defects_per_cm3_that_lower_it_by": {"a tenth": 7.8e+17, "half": 2e+19}, "with_1e20_defects_per_cm3": {"fall_at_300_K_percent": 73, "added_thermal_resistivity_at_300_K_m_K_per_kW": 26, "conductivity_at_300_K_with_part_of_the_scattering_W_per_m_K": {"the change of the bonds alone, as if the guest had no mass": 48.9}, "other_conductivities_W_per_m_K": {"at 200 K": {"pure": 168, "with_defects": 38.4}, "at 400 K": {"pure": 77.5, "with_defects": 23.7}, "at 600 K": {"pure": 48.1, "with_defects": 18.2}, "with boundaries that limit free paths to 20 nm, at 300 K": {"pure": 9.7, "with_defects": 6.29}, "with boundaries that limit free paths to 100 nm, at 300 K": {"pure": 26.1, "with_defects": 10.9}, "with boundaries that limit free paths to 1000 nm, at 300 K": {"pure": 61.0, "with_defects": 16.0}}, "below_which_half_of_the_heat_is_carried_by_relaxation_times_at_300_K": {"frequency_THz": {"pure": 1.9}, "free_path_nm": {"pure": 840}}, "mean_scattering_rates_of_phonons_at_300_K_per_ns": {"0.5 THz": {"by_the_defects": 0.24, "by_their_bonds_alone": 0.013, "in_the_pure_crystal": 0.9}, "1 THz": {"by_the_defects": 2.8, "by_their_bonds_alone": 0.25, "in_the_pure_crystal": 2.1}, "1.5 THz": {"by_the_defects": 97, "by_their_bonds_alone": 2.2, "in_the_pure_crystal": 2.7}, "2 THz": {"by_the_defects": 130, "by_their_bonds_alone": 74, "in_the_pure_crystal": 7.5}, "3 THz": {"by_the_defects": 88, "by_their_bonds_alone": 86, "in_the_pure_crystal": 34}, "4 THz": {"by_the_defects": 98, "by_their_bonds_alone": 95, "in_the_pure_crystal": 35}}}, "lowest_resonance": {"frequency_THz": 0.66}, "the_guest's_neighbours": [{"to": "3 Si", "distance_Å": 2.45, "stretching_constant_eV_per_Å2": 5.5}, {"to": "3 Ge", "distance_Å": 2.56, "stretching_constant_eV_per_Å2": 5.2}], "principal_stiffnesses_against_moving_that_atom_alone_eV_per_Å2": {"Au": [1.2, 10.3, 10.3]}}}, "agreement": "At 300 K, 1e20 of these defects per cm³ lower the mean conductivity by 77% in r²SCAN, 76% in HSE06 and 73% in PBEsol. So the methods agree closely on the added resistivity, whose largest value is 1.10 times the smallest. The lowest resonance is at 1.0 THz in r²SCAN, 0.82 THz in HSE06 and 0.66 THz in PBEsol.", "structure": {"host": {"cell_in_Å": {"r²SCAN": {"a": 5.553}, "HSE06": {"a": 5.546}, "PBEsol": {"a": 5.56}}, "sites_in_r²SCAN": [["Ge", "4a", 0.0, 0.0, 0.0], ["Si", "4c", 0.25, 0.25, 0.25]], "starting_structure": "a calculated one from the Materials Project"}, "the_guest's_place_in_r²SCAN_as_fractions_of_the_cell": [0.607, 0.893, 0.893], "nearby_atoms_in_r²SCAN_in_Å_from_the_guest_with_x_along_a_and_y_in_the_plane_of_a_and_b": [["Au", 0.0, 0.0, 0.0], ["Si", 0.86, -0.86, 2.13], ["Si", -2.13, -0.86, -0.86], ["Si", 0.86, 2.13, -0.86], ["Ge", -0.65, -2.37, 0.65], ["Ge", 2.37, 0.65, 0.65], ["Ge", -0.65, 0.65, -2.37], ["Si", -1.96, 1.96, 1.96], ["Ge", -3.41, 0.59, 0.59], ["Ge", -0.59, 3.41, 0.59], ["Ge", -0.59, 0.59, 3.41], ["Ge", 2.16, -2.16, -2.16], ["Si", 0.8, -3.62, -0.8], ["Si", 3.62, -0.8, -0.8], ["Si", 0.8, -0.8, -3.62]]}, "notes": {"on all the methods": ["These values are for this defect alone, spread at random, with no clusters or precipitates. The higher concentrations may be far more than the crystal can dissolve.", "A charged defect comes with free carriers or with other defects that balance its charge, and their own scattering is left out, as is any heat that carriers conduct. For a shallow dopant, the free carriers can scatter more than the dopant does.", "Spin–orbit coupling is left out.", "In r²SCAN, the added resistivity at 1e20 per cm³ changes by 2.1% without the finest mesh of wavevectors, by relaxation times, and by under 0.1% if the second neighbours' own force constants come from the strain alone.", "The real material's atoms are disordered, which scatters phonons strongly. This ordered model conducts much better, so a defect lowers its conductivity by a larger share.", "The pure crystal's own force constants and scattering rates were calculated once beforehand, in 105 core-hours, which the runs below leave out.", "VASP prints its BRMIX warning once in a charged cell's first, rough run, since that starts from neutral atoms' density. That one is harmless."], "on r²SCAN": ["The guest is held so loosely that it would move by 0.17 Å (root mean square) along its softest direction at 300 K, against 0.08 Å in the pure crystal. Harmonic force constants describe that poorly, so these values are rough.", "Left free, it lost some of the symmetry of r²SCAN's structure in the small supercell, but gained under 1 meV by that. The single k-point lacks that symmetry too and is the likely cause, so it was relaxed again with the symmetry held, and that is the structure used."], "on HSE06": ["The guest is held so loosely that it would move by 0.22 Å (root mean square) along its softest direction at 300 K, against 0.08 Å in the pure crystal. Harmonic force constants describe that poorly, so these values are rough."], "on PBEsol": ["The guest is held so loosely that it would move by 0.27 Å (root mean square) along its softest direction at 300 K, against 0.08 Å in the pure crystal. Harmonic force constants describe that poorly, so these values are rough."]}, "run_times": ["r²SCAN relaxation in VASP, 4 runs (65 to 217 atoms): 96 to 1,630 s each on 32 vCPUs (AMD EPYC, Intel Xeon).", "r²SCAN relaxation in VASP (65 atoms): 67 s on 16 vCPUs (Intel Xeon).", "r²SCAN force constants in VASP (65 atoms): 1,079 s on 16 vCPUs (Intel Xeon).", "the change in the force constants, and the supercell's stability, 4 runs: 1 to 3 s each on 4 vCPUs (AMD EPYC, Intel Xeon).", "r²SCAN force constants in VASP, 3 runs (217 atoms): 923 to 1,923 s each on 32 vCPUs (AMD EPYC).", "the T-matrix, and the Boltzmann equation in phono3py, 3 runs: 273 to 588 s each on 16 vCPUs (AMD EPYC, Intel Xeon).", "the scattering's phase shifts, for any resonances, 3 runs: 66 to 75 s each on 16 vCPUs (AMD EPYC).", "HSE06 relaxation in VASP (65 atoms): 518 s on 16 vCPUs (Intel Xeon).", "HSE06 force constants in VASP (65 atoms): 2,236 s on 16 vCPUs (AMD EPYC).", "PBEsol relaxation in VASP (65 atoms): 131 s on 16 vCPUs (Intel Xeon).", "PBEsol force constants in VASP (65 atoms): 693 s on 16 vCPUs (AMD EPYC)."]}